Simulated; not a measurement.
{"property": "how strain changes a hop's barrier", "host": "zinc-blende GaAs", "formula": "GaAs", "defect": "an interstitial Zr", "symbol": "Zr_i", "method": "Plane-wave PAW DFT, in a supercell of 256 sites with one k-point away from Γ, Gaussian smearing of 0.01 eV and no symmetry, at 0 K and without vibrations, dispersion or spin–orbit coupling. The starts are the lowest form and the highest saddle of the lowest path for long-range travel that a search with elastic bands had found in r²SCAN, without strain and with an older build. r²SCAN relaxed the atoms to 0.005 eV/Å without strain, and to 0.01 at each strain of the series. The saddle, to twice those forces, came from a minimum-mode search that tested its curvature and order once but not its ends, and was mostly followed by relaxations across that mode and our own Newton steps along it. HSE06 and PBEsol each moved the atoms again, without strain. Each method has its own lattice and elastic constants, and its cutoff's middle is 450 eV in r²SCAN, 390 eV in HSE06 and 390 eV in PBEsol. Each relaxed cell was searched for lower electronic states, with an open shell's net spin held. A strained one starts from the unstrained structure and magnetic order, so another form may come lower under strain. Dipoles come from the stress less the perfect supercell's, averaged over the defect's own symmetry. Charged formation energies have Kumagai and Oba's correction, with r²SCAN's static permittivity and its slope in the strain. Their dipoles take the band edge's own slope, in place of the program's estimated offset. A barrier is a plain difference of energies.", "known_error": "This kind missed its check against measurements. The main methods missed five measured migration volumes, all small, by 93% of their mean size on average. Only one was in a host with a gap, germanium, where r²SCAN has the right sign but over twice the size. No saddle's anisotropy was checked. A migration volume can depend on the supercell's size, mostly in oxides and Ge. In r²SCAN a larger supercell changed 13 of 77 migration volumes by over 10% and 0.5 Å³, with a median of 19% among those. Ten of them were among the 32 in oxides, and two among the five in Ge.", "definitions": "Strain and stress are positive in tension. The conventional cell's a lies along x and its b in the plane of x and y, and tensors are listed as xx, yy, zz, yz, xz and xy. The elastic dipole is minus the formation energy's slope in the strain, with the atoms' chemical potentials fixed. The relaxation volume is that energy's slope in the pressure, where 1 Å³ is 6.24 meV/GPa. It's the crystal's change of volume at a fixed number of sites. An atom's listed neighbours are only its nearest, and may leave out bonds that are over about a tenth longer. A charged defect's values depend on where its electrons go, and have the Fermi level tied to the valence band's top unless they name the conduction band. Where a strain splits either edge, dipoles and slopes take its mean. The barrier is the saddle's energy over the lowest form's, which needn't lie beside it, and leaves out the defect's formation. The migration dipole is the saddle's less the mean over the lowest form's orientations, and a positive migration volume means that pressure raises the barrier. Under biaxial strain the crystal is a film on the named plane with a free face, and under uniaxial stress a bar along the named direction with free sides, both by linear elasticity. Slopes are for the printed orientation under each equivalent plane or direction. The series takes at each sign the one that lowers the energy most, as if the defect could turn, and does so for the form and the saddle separately, so it gives the easiest copy of this hop, which needn't be enough for long-range travel. The barrier's slopes hold only while a strain splits the lowest form's orientations by less than kT.", "notes": ["By the search, a change of spin on the way could lower the barrier.", "This charge needn't be the stable one at a given Fermi level.", "At some strains the program doubted the state or energy of the saddle (changed_orbitals)."], "host_crystal": {"space_group": "F-43m", "a_b_c_Å": {"r²SCAN": [5.668, 5.668, 5.668], "HSE06": [5.684, 5.684, 5.684], "PBEsol": [5.659, 5.659, 5.659]}, "volume_per_atom_Å3": {"r²SCAN": 22.76, "HSE06": 22.95, "PBEsol": 22.66}, "bulk_modulus_GPa": {"r²SCAN": 72, "HSE06": 72, "PBEsol": 69}, "elastic_constants_in_r²SCAN_GPa": {"C11": 117, "C12": 50, "C44": 60}, "band_gap_eV": {"r²SCAN": 0.96, "HSE06": 1.28, "PBEsol": 0.43}, "gap_under_pressure_meV_per_GPa": {"r²SCAN": 110.7, "HSE06": 117.0, "PBEsol": 107.0}}, "lowest_form": {"charge": 1, "net_spin_μB": 3, "structure_in_r²SCAN": {"point_group_within_0.04_Å": "-43m", "in_words": "One Zr lies between the sites, with 4 Ga at 2.68 Å and 6 As at 2.90 Å. The largest moments, in μB, are 1.29 on Zr, 0.14 on As, 0.14 on As and 0.14 on As.", "nearest_atoms_Å": ["Zr 0.00 0.00 0.00", "Ga 1.55 -1.55 1.55", "Ga -1.55 1.55 1.55", "Ga -1.55 -1.55 -1.55", "Ga 1.55 1.55 -1.55", "As -2.90 0.00 0.00", "As 0.00 -2.90 0.00", "As 2.90 0.00 0.00", "As 0.00 2.90 0.00", "As 0.00 0.00 2.90", "As 0.00 0.00 -2.90"]}, "Bader_charges_and_volumes_in_r²SCAN": "Zr +1.23 e and 16.2 Å³; the perfect host's As -0.77 e and 28.9 Å³; the perfect host's Ga +0.77 e and 16.6 Å³", "elastic_dipole_eV": {"r²SCAN": [10.0, 10.0, 10.0, 0.0, 0.0, 0.0], "HSE06": [9.2, 9.2, 9.2, 0.0, 0.0, 0.0], "PBEsol": [8.8, 8.8, 8.8, 0.0, 0.0, 0.0]}, "relaxation_volume_Å3": {"r²SCAN": 22.2, "HSE06": 20.4, "PBEsol": 20.3}, "relaxation_volume_with_the_Fermi_level_at_the_conduction_band_Å3": {"r²SCAN": 39.9, "HSE06": 39.1, "PBEsol": 37.5}}, "saddle": {"charge": 1, "net_spin_μB": 3, "structure_in_r²SCAN": {"point_group_within_0.04_Å": "m", "in_words": "One Zr lies between the sites, with 3 As at 2.59 to 2.62 Å and 3 Ga at 2.60 to 2.73 Å. The host's other largest moves are Ga by 0.38 Å, As by 0.33 Å, As by 0.33 Å and Ga by 0.32 Å. The largest moments, in μB, are 1.15 on Zr, 0.19 on Ga, 0.18 on As and 0.18 on As.", "nearest_atoms_Å": ["Zr 0.00 0.00 0.00", "As 2.36 0.55 0.94", "As -0.93 0.55 -2.36", "Ga 0.85 2.31 -0.85", "As -0.71 -2.42 0.72", "Ga -2.44 -0.92 -0.79", "Ga 0.79 -0.92 2.44"]}, "Bader_charges_and_volumes_in_r²SCAN": "Zr +1.29 e and 17.0 Å³", "elastic_dipole_eV": {"r²SCAN": [16.2, 16.4, 16.2, -1.5, 3.9, 1.5], "HSE06": [15.5, 16.0, 15.5, -1.4, 3.8, 1.4], "PBEsol": [16.0, 16.0, 16.0, -1.4, 1.4, 1.4]}, "relaxation_volume_Å3": {"r²SCAN": 35.9, "HSE06": 34.8, "PBEsol": 36.9}, "relaxation_volume_with_the_Fermi_level_at_the_conduction_band_Å3": {"r²SCAN": 53.6, "HSE06": 53.5, "PBEsol": 54.1}}, "hop": {"largest_moves_between_its_ends": "Zr by (1.4, -1.2, -1.4) Å", "barrier_eV": {"r²SCAN": 2.05, "HSE06": 2.12, "PBEsol": 1.92}, "migration_dipole_eV": {"r²SCAN": [6.1, 6.4, 6.1, -1.5, 3.9, 1.5], "HSE06": [6.3, 6.8, 6.3, -1.4, 3.8, 1.4], "PBEsol": [7.2, 7.2, 7.2, -1.4, 1.4, 1.4]}, "migration_volume_Å3": {"r²SCAN": 13.7, "HSE06": 14.4, "PBEsol": 16.6}, "slopes_of_the_barrier": {"meV_per_%_of_biaxial_strain": {"(0 0 1), (1 0 0)": {"r²SCAN": -72, "HSE06": -77, "PBEsol": -79}, "(0 1 0)": {"r²SCAN": -68, "HSE06": -69, "PBEsol": -79}}, "meV_per_%_of_strain_under_uniaxial_stress": {"[1 1 0], [0 1 -1]": {"r²SCAN": -51, "HSE06": -52, "PBEsol": -53}, "[1 -1 0], [0 1 1]": {"r²SCAN": -20, "HSE06": -24, "PBEsol": -25}, "[1 0 -1]": {"r²SCAN": 6, "HSE06": 5, "PBEsol": -25}, "[1 0 1]": {"r²SCAN": -73, "HSE06": -72, "PBEsol": -53}}}, "classical_rates_with_an_assumed_prefactor_of_1e13_per_s": {"at_400_°C": {"log10_of_hops_per_s": {"r²SCAN": -2.4, "HSE06": -2.9, "PBEsol": -1.4}, "factor_at_1_GPa_of_pressure": {"r²SCAN": 0.23, "HSE06": 0.21, "PBEsol": 0.17}, "range_of_the_methods_in_decades": 1.5}}}, "agreement_of_the_methods": "Each of the defect's volumes and slopes has 3 methods. Of the 11 that aren't close to zero, they differ on the sign of 1 (the uniaxial slope for the barrier on [1 0 -1]), and their range is a median 8% of the largest size.", "series_in_r²SCAN": {"hydrostatic_pressure": {"volume_change_%": [-1.5, 0.0, 1.5], "pressure_GPa": [1.13, 0.0, -1.05], "lowest_form": {"mean_distance_from_Zr_to_its_4_nearest_Ga_Å": [2.67, 2.679, 2.688]}, "saddle": {"mean_distance_from_Zr_to_its_3_nearest_As_Å": [2.596, 2.604, 2.612]}, "barrier_eV": [2.147, 2.053, 1.96]}, "biaxial_strain_on_(0 0 1)_unless_another_is_named": {"strain_%": [-2.0, -1.0, 0.0, 1.0, 2.0], "stress_GPa": [-2.68, -1.29, 0.0, 1.2, 2.31], "volume_change_per_unit_strain": 1.15, "lowest_form": {"mean_distance_from_Zr_to_its_4_nearest_Ga_Å": [2.664, 2.672, 2.679, 2.686, 2.694]}, "saddle": {"plane": ["(0 1 0)", "(0 1 0)", null, "(0 0 1)", "(0 0 1)"], "mean_distance_from_Zr_to_its_3_nearest_As_Å": [2.593, 2.599, 2.604, 2.611, 2.619]}, "barrier_eV": [2.151, 2.111, 2.053, 1.966, 1.85]}, "uniaxial_stress_along_[1 1 0]_unless_another_is_named": {"strain_%": [-1.0, 0.0, 1.0], "stress_GPa": [-1.26, 0.0, 1.19], "volume_change_per_unit_strain": 0.56, "lowest_form": {"mean_distance_from_Zr_to_its_4_nearest_Ga_Å": [2.676, 2.679, 2.683]}, "saddle": {"direction": ["[1 0 -1]", null, "[1 0 1]"], "mean_distance_from_Zr_to_its_3_nearest_As_Å": [2.604, 2.604, 2.608]}, "barrier_eV": [2.043, 2.053, 1.98]}}, "run_times": ["r²SCAN relaxation and search for lower states of the perfect supercell, in the DFT code (256 atoms): 281 s on 32 vCPUs (AMD EPYC).", "r²SCAN relaxation and search for lower states, in the DFT code (257 atoms): 907 s on 32 vCPUs (AMD EPYC 9755).", "r²SCAN relaxations and searches for lower states under strain of the perfect supercell, in the DFT code, 6 runs (256 atoms): 473 to 864 s each on 32 vCPUs (AMD EPYC, Intel Xeon).", "r²SCAN relaxations and searches for lower states under strain, in the DFT code (257 atoms): 6,160 s on 32 vCPUs (AMD EPYC 9755).", "r²SCAN saddle search and search for lower states, in the DFT code (257 atoms): 9,781 s on 32 vCPUs (AMD EPYC 9755).", "r²SCAN saddle searches and searches for lower states under strain, in the DFT code (257 atoms): 24,302 s on 32 vCPUs (Intel Xeon 6975P-C).", "HSE06 relaxation and search for lower states of the perfect supercell, in the DFT code (256 atoms): 90 s on one H200.", "HSE06 relaxation and search for lower states, in the DFT code (257 atoms): 97 s on one H100.", "HSE06 saddle search and search for lower states, in the DFT code (257 atoms): 257 s on one H100.", "PBEsol relaxation and search for lower states of the perfect supercell, in the DFT code (256 atoms): 171 s on 32 vCPUs (AMD EPYC).", "PBEsol relaxation and search for lower states, in the DFT code (257 atoms): 543 s on 32 vCPUs (AMD EPYC 9755).", "PBEsol saddle search and search for lower states, in the DFT code (257 atoms): 5,844 s on 32 vCPUs (AMD EPYC 9755)."]}